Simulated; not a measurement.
{"material": "amorphous Sr₀.₆La₀.₄O₁.₂ on 4H-SiC", "family": "amorphous insulators on GaN and silicon carbide", "design": {"channel": "4H-SiC", "host": "Sr", "guest": "La", "share": 0.4, "nitrogen": 0}, "what": "one periodic stack of amorphous Sr₀.₆La₀.₄O₁.₂ and 4H-SiC(0001), with two interfaces", "formula": "La16Sr24C120H24O60Si120", "method": "Quenched from the melt with the learned potential PET-MAD, and partly relaxed in r²SCAN with the channel's inner planes held. The barriers use this stack's line-up, HSE06 edges for the channel, and dielectric-dependent PBE0 edges for the vibrating glass. The channel is two mirrored halves, whose backs are capped with hydrogen and face each other across a gap.", "check_against_measurements": {"summary": "Barriers for holes were compared with 18 photoemission values from three groups, mostly of simple oxides on GaN. A change of insulator within one group's values was 0.63 eV off, against 1.03 eV for predicting no change, but among the metal oxides alone it was hardly better than predicting no change. Barriers for electrons failed the same check (1.6 eV off, no better than no change), and oxynitrides, the interface's own dipole and the other properties are unchecked.", "properties": {"barrier for holes": {"bar": "missed, with an error in a change of 0.63 eV, where 0.5 was allowed and predicting no change gives 1.03", "least_change_taken_as_resolved": "0.65 eV"}}, "failed": {"barrier for electrons": "an error in a change of 1.63 eV, against a bar of 0.50 and 1.60 for predicting no change"}}, "known_limit": "Against 12 measured cases on GaN and SiC, ten of this method's conduction edges were within about 0.8 eV, as often high as low. MgO's was about 3 eV too low, and that of an oxide of Al and Ti 1.5 eV too high. So a change in the barrier for electrons between insulators was no better than predicting none.", "caveats": ["By our own rule, a cell is partly crystallised if its cations' strongest Bragg peak is over half a perfect crystal's. Glassy ones have 0.15 to 0.4 of it, and some lie between.", "The hybrid's gaps of these glasses can miss those of real films by about 2 eV either way. Silica's is 9.9 eV against a measured 8.9 (Afanas'ev and Stesmans, 2000), and MgO's barriers on GaN are 2.3 eV for holes and 0.1 for electrons, against a measured 1.2 and 2.8 (Supardan and colleagues, 2019)."], "quench_ps": 13.8, "partly_crystallised": false, "strongest_bragg_peak_of_the_cations": 0.375, "barriers_ev": {"electrons": -1.007, "holes": 2.322}, "r2scan_gap_at_one_k_point_ev": 1.47, "largest_force_left_ev_angstrom": 0.133, "structure_from_learned_potential": {"lattice_angstrom": [[9.228, 5.328, 0.0], [-9.228, 5.328, 0.0], [0.0, 0.0, 48.885]], "sites_fractional": [["Si", 0.0097, 0.4994, 0.5628], ["Si", 0.171, 0.8339, 0.5609], ["Si", 0.0044, 0.9988, 0.5625], ["Si", 0.1674, 0.3322, 0.5631], ["Si", 0.3339, 0.6655, 0.5484], ["Si", 0.3353, 0.1704, 0.5611], ["Si", 0.506, 0.5088, 0.5621], ["Si", 0.6677, 0.8378, 0.5606], ["Si", 0.5008, 0.0087, 0.5608], ["Si", 0.6706, 0.3394, 0.5634], ["Si", 0.8365, 0.6725, 0.5619], ["Si", 0.836, 0.1679, 0.562], ["C", 0.1672, 0.6667, 0.5465], ["C", 0.3341, 0.003, 0.5474], ["C", 0.1678, 0.1682, 0.5484], ["C", 0.3349, 0.4983, 0.5478], ["C", 0.5002, 0.8376, 0.5471], ["C", 0.5042, 0.3396, 0.549], ["C", 0.6695, 0.6715, 0.5478], ["C", 0.8364, 0.0011, 0.5485], ["C", 0.6696, 0.1715, 0.5486], ["C", 0.84, 0.5037, 0.5499], ["C", 0.0041, 0.8341, 0.5481], ["C", 0.0034, 0.3335, 0.5484], ["Si", 0.1647, 0.6664, 0.5079], ["Si", 0.3332, 0.0012, 0.5092], ["Si", 0.1659, 0.1664, 0.5098], ["Si", 0.3333, 0.4975, 0.5083], ["Si", 0.5014, 0.8357, 0.5079], ["Si", 0.5014, 0.3346, 0.51], ["Si", 0.6678, 0.6673, 0.5094], ["Si", 0.8347, 0.0003, 0.5097], ["Si", 0.6673, 0.1685, 0.5098], ["Si", 0.8342, 0.5, 0.5104], ["Si", 0.0006, 0.8339, 0.5096], ["Si", 0.9999, 0.3327, 0.5099], ["C", 0.1667, 0.5, 0.4963], ["C", 0.3333, 0.8333, 0.4963], ["C", 0.1667, 1.0, 0.4963], ["C", 0.3333, 0.3333, 0.4963], ["C", 0.5, 0.6667, 0.4963], ["C", 0.5, 0.1667, 0.4963], ["C", 0.6667, 0.5, 0.4963], ["C", 0.8333, 0.8333, 0.4963], ["C", 0.6667, 1.0, 0.4963], ["C", 0.8333, 0.3333, 0.4963], ["C", 0.0, 0.6667, 0.4963], ["C", 0.0, 0.1667, 0.4963], ["Si", 0.1667, 0.5, 0.4576], ["Si", 0.3333, 0.8333, 0.4576], ["Si", 0.1667, 1.0, 0.4576], ["Si", 0.3333, 0.3333, 0.4576], ["Si", 0.5, 0.6667, 0.4576], ["Si", 0.5, 0.1667, 0.4576], ["Si", 0.6667, 0.5, 0.4576], ["Si", 0.8333, 0.8333, 0.4576], ["Si", 0.6667, 1.0, 0.4576], ["Si", 0.8333, 0.3333, 0.4576], ["Si", 0.0, 0.6667, 0.4576], ["Si", 0.0, 0.1667, 0.4576], ["C", 0.1667, 0.6667, 0.4447], ["C", 0.3333, 0.0, 0.4447], ["C", 0.1667, 0.1667, 0.4447], ["C", 0.3333, 0.5, 0.4447], ["C", 0.5, 0.8333, 0.4447], ["C", 0.5, 0.3333, 0.4447], ["C", 0.6667, 0.6667, 0.4447], ["C", 0.8333, 0.0, 0.4447], ["C", 0.6667, 0.1667, 0.4447], ["C", 0.8333, 0.5, 0.4447], ["C", 0.0, 0.8333, 0.4447], ["C", 0.0, 0.3333, 0.4447], ["Si", 0.1667, 0.6667, 0.4061], ["Si", 0.3333, 0.0, 0.4061], ["Si", 0.1667, 0.1667, 0.4061], ["Si", 0.3333, 0.5, 0.4061], ["Si", 0.5, 0.8333, 0.4061], ["Si", 0.5, 0.3333, 0.4061], ["Si", 0.6667, 0.6667, 0.4061], ["Si", 0.8333, 0.0, 0.4061], ["Si", 0.6667, 0.1667, 0.4061], ["Si", 0.8333, 0.5, 0.4061], ["Si", 0.0, 0.8333, 0.4061], ["Si", 0.0, 0.3333, 0.4061], ["C", 1.0, 0.5, 0.3933], ["C", 0.1667, 0.8333, 0.3933], ["C", 0.0, 0.0, 0.3933], ["C", 0.1667, 0.3333, 0.3933], ["C", 0.3333, 0.6667, 0.3933], ["C", 0.3333, 0.1667, 0.3933], ["C", 0.5, 0.5, 0.3933], ["C", 0.6667, 0.8333, 0.3933], ["C", 0.5, 1.0, 0.3933], ["C", 0.6667, 0.3333, 0.3933], ["C", 0.8333, 0.6667, 0.3933], ["C", 0.8333, 0.1667, 0.3933], ["Si", 1.0, 0.5, 0.3546], ["Si", 0.1667, 0.8333, 0.3546], ["Si", 0.0, 0.0, 0.3546], ["Si", 0.1667, 0.3333, 0.3546], ["Si", 0.3333, 0.6667, 0.3546], ["Si", 0.3333, 0.1667, 0.3546], ["Si", 0.5, 0.5, 0.3546], ["Si", 0.6667, 0.8333, 0.3546], ["Si", 0.5, 1.0, 0.3546], ["Si", 0.6667, 0.3333, 0.3546], ["Si", 0.8333, 0.6667, 0.3546], ["Si", 0.8333, 0.1667, 0.3546], ["C", 0.1667, 0.6667, 0.3417], ["C", 0.3333, 0.0, 0.3417], ["C", 0.1667, 0.1667, 0.3417], ["C", 0.3333, 0.5, 0.3417], ["C", 0.5, 0.8333, 0.3417], ["C", 0.5, 0.3333, 0.3417], ["C", 0.6667, 0.6667, 0.3417], ["C", 0.8333, 0.0, 0.3417], ["C", 0.6667, 0.1667, 0.3417], ["C", 0.8333, 0.5, 0.3417], ["C", 0.0, 0.8333, 0.3417], ["C", 0.0, 0.3333, 0.3417], ["H", 0.1667, 0.6667, 0.3198], ["H", 0.3333, 0.0, 0.3198], ["H", 0.1667, 0.1667, 0.3198], ["H", 0.3333, 0.5, 0.3198], ["H", 0.5, 0.8333, 0.3198], ["H", 0.5, 0.3333, 0.3198], ["H", 0.6667, 0.6667, 0.3198], ["H", 0.8333, 0.0, 0.3198], ["H", 0.6667, 0.1667, 0.3198], ["H", 0.8333, 0.5, 0.3198], ["H", 0.0, 0.8333, 0.3198], ["H", 0.0, 0.3333, 0.3198], ["Si", 0.0003, 0.5067, 0.9993], ["Si", 0.1676, 0.8336, 0.9996], ["Si", 0.9964, 0.9941, 0.9972], ["Si", 0.1686, 0.3338, 0.998], ["Si", 0.3322, 0.6673, 0.9988], ["Si", 0.3353, 0.1633, 0.9984], ["Si", 0.4972, 0.4972, 0.0012], ["Si", 0.6658, 0.8335, 0.9987], ["Si", 0.5049, 0.0018, 0.0007], ["Si", 0.6695, 0.3328, 0.0079], ["Si", 0.8213, 0.657, 0.999], ["Si", 0.8396, 0.1761, 0.9985], ["C", 0.168, 0.6685, 0.0128], ["C", 0.3354, 0.0003, 0.0128], ["C", 0.1669, 0.164, 0.0109], ["C", 0.3319, 0.4999, 0.0126], ["C", 0.5, 0.8327, 0.0126], ["C", 0.4992, 0.3307, 0.0136], ["C", 0.6629, 0.6663, 0.0131], ["C", 0.8338, 0.0026, 0.0111], ["C", 0.6707, 0.1663, 0.0142], ["C", 0.834, 0.5011, 0.0145], ["C", 0.9949, 0.8276, 0.0115], ["C", 0.0044, 0.3389, 0.0122], ["Si", 0.1672, 0.6669, 0.0512], ["Si", 0.3331, 0.9998, 0.0513], ["Si", 0.1662, 0.1657, 0.0503], ["Si", 0.3325, 0.5003, 0.0511], ["Si", 0.4997, 0.8326, 0.0512], ["Si", 0.4991, 0.3326, 0.0524], ["Si", 0.6663, 0.6675, 0.0514], ["Si", 0.8339, 0.0007, 0.0504], ["Si", 0.6677, 0.1661, 0.0526], ["Si", 0.8343, 0.501, 0.0526], ["Si", 0.9988, 0.8324, 0.0506], ["Si", 0.0014, 0.3344, 0.0508], ["C", 0.1667, 0.5, 0.0643], ["C", 0.3333, 0.8333, 0.0643], ["C", 0.1667, 1.0, 0.0643], ["C", 0.3333, 0.3333, 0.0643], ["C", 0.5, 0.6667, 0.0643], ["C", 0.5, 0.1667, 0.0643], ["C", 0.6667, 0.5, 0.0643], ["C", 0.8333, 0.8333, 0.0643], ["C", 0.6667, 1.0, 0.0643], ["C", 0.8333, 0.3333, 0.0643], ["C", 0.0, 0.6667, 0.0643], ["C", 0.0, 0.1667, 0.0643], ["Si", 0.1667, 0.5, 0.103], ["Si", 0.3333, 0.8333, 0.103], ["Si", 0.1667, 1.0, 0.103], ["Si", 0.3333, 0.3333, 0.103], ["Si", 0.5, 0.6667, 0.103], ["Si", 0.5, 0.1667, 0.103], ["Si", 0.6667, 0.5, 0.103], ["Si", 0.8333, 0.8333, 0.103], ["Si", 0.6667, 1.0, 0.103], ["Si", 0.8333, 0.3333, 0.103], ["Si", 0.0, 0.6667, 0.103], ["Si", 0.0, 0.1667, 0.103], ["C", 0.1667, 0.6667, 0.1159], ["C", 0.3333, 0.0, 0.1159], ["C", 0.1667, 0.1667, 0.1159], ["C", 0.3333, 0.5, 0.1159], ["C", 0.5, 0.8333, 0.1159], ["C", 0.5, 0.3333, 0.1159], ["C", 0.6667, 0.6667, 0.1159], ["C", 0.8333, 0.0, 0.1159], ["C", 0.6667, 0.1667, 0.1159], ["C", 0.8333, 0.5, 0.1159], ["C", 0.0, 0.8333, 0.1159], ["C", 0.0, 0.3333, 0.1159], ["Si", 0.1667, 0.6667, 0.1545], ["Si", 0.3333, 0.0, 0.1545], ["Si", 0.1667, 0.1667, 0.1545], ["Si", 0.3333, 0.5, 0.1545], ["Si", 0.5, 0.8333, 0.1545], ["Si", 0.5, 0.3333, 0.1545], ["Si", 0.6667, 0.6667, 0.1545], ["Si", 0.8333, 0.0, 0.1545], ["Si", 0.6667, 0.1667, 0.1545], ["Si", 0.8333, 0.5, 0.1545], ["Si", 0.0, 0.8333, 0.1545], ["Si", 0.0, 0.3333, 0.1545], ["C", 1.0, 0.5, 0.1673], ["C", 0.1667, 0.8333, 0.1673], ["C", 0.0, 0.0, 0.1673], ["C", 0.1667, 0.3333, 0.1673], ["C", 0.3333, 0.6667, 0.1673], ["C", 0.3333, 0.1667, 0.1673], ["C", 0.5, 0.5, 0.1673], ["C", 0.6667, 0.8333, 0.1673], ["C", 0.5, 1.0, 0.1673], ["C", 0.6667, 0.3333, 0.1673], ["C", 0.8333, 0.6667, 0.1673], ["C", 0.8333, 0.1667, 0.1673], ["Si", 1.0, 0.5, 0.206], ["Si", 0.1667, 0.8333, 0.206], ["Si", 0.0, 0.0, 0.206], ["Si", 0.1667, 0.3333, 0.206], ["Si", 0.3333, 0.6667, 0.206], ["Si", 0.3333, 0.1667, 0.206], ["Si", 0.5, 0.5, 0.206], ["Si", 0.6667, 0.8333, 0.206], ["Si", 0.5, 1.0, 0.206], ["Si", 0.6667, 0.3333, 0.206], ["Si", 0.8333, 0.6667, 0.206], ["Si", 0.8333, 0.1667, 0.206], ["C", 0.1667, 0.6667, 0.2189], ["C", 0.3333, 0.0, 0.2189], ["C", 0.1667, 0.1667, 0.2189], ["C", 0.3333, 0.5, 0.2189], ["C", 0.5, 0.8333, 0.2189], ["C", 0.5, 0.3333, 0.2189], ["C", 0.6667, 0.6667, 0.2189], ["C", 0.8333, 0.0, 0.2189], ["C", 0.6667, 0.1667, 0.2189], ["C", 0.8333, 0.5, 0.2189], ["C", 0.0, 0.8333, 0.2189], ["C", 0.0, 0.3333, 0.2189], ["H", 0.1667, 0.6667, 0.2408], ["H", 0.3333, 0.0, 0.2408], ["H", 0.1667, 0.1667, 0.2408], ["H", 0.3333, 0.5, 0.2408], ["H", 0.5, 0.8333, 0.2408], ["H", 0.5, 0.3333, 0.2408], ["H", 0.6667, 0.6667, 0.2408], ["H", 0.8333, 0.0, 0.2408], ["H", 0.6667, 0.1667, 0.2408], ["H", 0.8333, 0.5, 0.2408], ["H", 0.0, 0.8333, 0.2408], ["H", 0.0, 0.3333, 0.2408], ["O", 0.8298, 0.6831, 0.595], ["O", 0.1786, 0.8429, 0.9666], ["O", 0.6412, 0.8394, 0.5932], ["Sr", 0.4102, 0.4877, 0.7595], ["Sr", 0.1593, 0.1455, 0.9346], ["O", 0.8902, 0.2942, 0.7261], ["O", 0.5655, 0.9809, 0.7101], ["O", 0.4888, 0.4727, 0.9684], ["O", 0.3348, 0.6707, 0.9652], ["O", 0.448, 0.1397, 0.6489], ["O", 0.6771, 0.309, 0.8486], ["O", 0.9863, 0.5273, 0.9671], ["O", 0.3583, 0.1701, 0.965], ["La", 0.1051, 0.8194, 0.8683], ["Sr", 0.8206, 0.081, 0.6939], ["O", 0.1719, 0.3346, 0.9647], ["O", 0.183, 0.8152, 0.5934], ["O", 0.8586, 0.9284, 0.6596], ["Sr", 0.6479, 0.8845, 0.7493], ["Sr", 0.8987, 0.685, 0.7601], ["O", 0.3647, 0.9638, 0.8429], ["Sr", 0.9911, 0.1422, 0.6264], ["Sr", 0.987, 0.8365, 0.6874], ["O", 0.8382, 0.1677, 0.5948], ["O", 0.7108, 0.9692, 0.8473], ["La", 0.5957, 0.3383, 0.9465], ["O", 0.5275, 0.2185, 0.7911], ["O", 0.0876, 0.6904, 0.662], ["La", 0.6827, 0.4482, 0.8093], ["Sr", 0.4347, 0.1106, 0.6949], ["Sr", 0.0346, 0.3987, 0.9365], ["La", 0.7157, 0.6154, 0.8761], ["La", 0.6441, 0.0963, 0.817], ["La", 0.9693, 0.4747, 0.6912], ["O", 0.1421, 0.8645, 0.782], ["O", 0.1719, 0.2733, 0.748], ["O", 0.2318, 0.5127, 0.789], ["O", 0.8779, 0.6032, 0.715], ["O", 0.4872, 0.3374, 0.7179], ["O", 0.9852, 0.2866, 0.8376], ["Sr", 0.2535, 0.4257, 0.8352], ["Sr", 0.1041, 0.0276, 0.7481], ["O", 0.6589, 0.8258, 0.9652], ["O", 0.4945, 0.0005, 0.5938], ["La", 0.4597, 0.3466, 0.6275], ["O", 0.0458, 0.5117, 0.5952], ["O", 0.1903, 0.6322, 0.846], ["La", 0.2542, 0.7334, 0.801], ["Sr", 0.665, 0.1614, 0.6258], ["La", 0.3886, 0.7345, 0.6903], ["Sr", 0.9733, 0.7507, 0.9378], ["O", 0.1804, 0.3401, 0.596], ["O", 0.7696, 0.1159, 0.7777], ["O", 0.9699, 0.1873, 0.9054], ["Sr", 0.894, 0.5522, 0.6238], ["O", 0.5008, 0.845, 0.7973], ["Sr", 0.6707, 0.7794, 0.8146], ["O", 0.6715, 0.347, 0.597], ["O", 0.9806, 0.607, 0.896], ["Sr", 0.206, 0.9806, 0.6251], ["O", 0.9901, 0.9794, 0.964], ["O", 0.8703, 0.6223, 0.8404], ["O", 0.7841, 0.6184, 0.967], ["O", 0.2182, 0.9695, 0.9043], ["O", 0.2003, 0.4972, 0.6912], ["O", 0.5306, 0.0221, 0.9682], ["Sr", 0.1762, 0.4673, 0.6367], ["O", 0.8523, 0.4492, 0.78], ["O", 0.8655, 0.891, 0.7313], ["O", 0.5302, 0.6041, 0.8484], ["La", 0.7032, 0.7443, 0.6286], ["O", 0.5552, 0.1554, 0.917], ["Sr", 0.6674, 0.2646, 0.7477], ["La", 0.2587, 0.3097, 0.6997], ["O", 0.3377, 0.1701, 0.5941], ["O", 0.4484, 0.6967, 0.6486], ["La", 0.9589, 0.0877, 0.8643], ["La", 0.9355, 0.448, 0.8582], ["Sr", 0.4431, 0.1794, 0.8759], ["O", 0.4927, 0.8149, 0.9106], ["O", 0.9034, 0.8443, 0.8831], ["La", 0.9965, 0.3219, 0.7688], ["O", 0.8419, 0.2031, 0.9659], ["O", 0.1912, 0.0578, 0.7033], ["O", 0.011, 0.9894, 0.5955], ["O", 0.6793, 0.5406, 0.6525], ["La", 0.4966, 0.6376, 0.938], ["Sr", 0.7254, 0.0331, 0.9319], ["Sr", 0.3839, 0.7634, 0.606], ["O", 0.6549, 0.6109, 0.7806], ["La", 0.365, 0.9206, 0.9346], ["O", 0.5041, 0.5283, 0.5951], ["Sr", 0.6514, 0.5735, 0.7007], ["Sr", 0.458, 0.8013, 0.863], ["O", 0.488, 0.6521, 0.7214], ["Sr", 0.2884, 0.0811, 0.8103], ["O", 0.8937, 0.2854, 0.6584], ["O", 0.5693, 0.4704, 0.9114], ["O", 0.2129, 0.1745, 0.8484], ["O", 0.2406, 0.2897, 0.6535]]}, "structure_after_r2scan": {"lattice_angstrom": [[9.228, 5.328, 0.0], [-9.228, 5.328, 0.0], [0.0, 0.0, 48.885]], "sites_fractional": [["Si", 0.0079, 0.4984, 0.5626], ["Si", 0.1673, 0.833, 0.5607], ["Si", 0.0013, 0.9976, 0.5617], ["Si", 0.1641, 0.329, 0.5628], ["Si", 0.3326, 0.6637, 0.5489], ["Si", 0.3326, 0.1674, 0.5607], ["Si", 0.5031, 0.5052, 0.5617], ["Si", 0.6649, 0.8358, 0.5605], ["Si", 0.4967, 0.0038, 0.5603], ["Si", 0.6668, 0.3361, 0.5631], ["Si", 0.8339, 0.6706, 0.5621], ["Si", 0.8327, 0.1672, 0.5618], ["C", 0.1662, 0.6659, 0.5468], ["C", 0.3313, 0.0008, 0.5472], ["C", 0.1659, 0.1664, 0.5481], ["C", 0.3325, 0.4964, 0.5479], ["C", 0.4986, 0.8352, 0.5467], ["C", 0.5014, 0.3368, 0.5488], ["C", 0.6674, 0.6695, 0.5481], ["C", 0.8336, 0.0003, 0.5485], ["C", 0.6661, 0.1689, 0.5486], ["C", 0.8374, 0.5019, 0.5502], ["C", 0.0006, 0.8321, 0.548], ["C", 0.0009, 0.3322, 0.5484], ["Si", 0.1648, 0.6664, 0.5079], ["Si", 0.3326, 0.0008, 0.5092], ["Si", 0.1656, 0.1661, 0.5097], ["Si", 0.3328, 0.4973, 0.5082], ["Si", 0.501, 0.8351, 0.5078], ["Si", 0.5011, 0.3342, 0.5099], ["Si", 0.6677, 0.6671, 0.5095], ["Si", 0.8341, 0.0, 0.5098], ["Si", 0.6665, 0.168, 0.5098], ["Si", 0.8339, 0.4996, 0.5105], ["Si", 0.0001, 0.8335, 0.5096], ["Si", 0.9994, 0.3322, 0.5099], ["C", 0.1667, 0.5, 0.4963], ["C", 0.3333, 0.8333, 0.4963], ["C", 0.1667, 1.0, 0.4963], ["C", 0.3333, 0.3333, 0.4963], ["C", 0.5, 0.6667, 0.4963], ["C", 0.5, 0.1667, 0.4963], ["C", 0.6667, 0.5, 0.4963], ["C", 0.8333, 0.8333, 0.4963], ["C", 0.6667, 1.0, 0.4963], ["C", 0.8333, 0.3333, 0.4963], ["C", 0.0, 0.6667, 0.4963], ["C", 0.0, 0.1667, 0.4963], ["Si", 0.1667, 0.5, 0.4576], ["Si", 0.3333, 0.8333, 0.4576], ["Si", 0.1667, 1.0, 0.4576], ["Si", 0.3333, 0.3333, 0.4576], ["Si", 0.5, 0.6667, 0.4576], ["Si", 0.5, 0.1667, 0.4576], ["Si", 0.6667, 0.5, 0.4576], ["Si", 0.8333, 0.8333, 0.4576], ["Si", 0.6667, 1.0, 0.4576], ["Si", 0.8333, 0.3333, 0.4576], ["Si", 0.0, 0.6667, 0.4576], ["Si", 0.0, 0.1667, 0.4576], ["C", 0.1667, 0.6667, 0.4447], ["C", 0.3333, 0.0, 0.4447], ["C", 0.1667, 0.1667, 0.4447], ["C", 0.3333, 0.5, 0.4447], ["C", 0.5, 0.8333, 0.4447], ["C", 0.5, 0.3333, 0.4447], ["C", 0.6667, 0.6667, 0.4447], ["C", 0.8333, 0.0, 0.4447], ["C", 0.6667, 0.1667, 0.4447], ["C", 0.8333, 0.5, 0.4447], ["C", 0.0, 0.8333, 0.4447], ["C", 0.0, 0.3333, 0.4447], ["Si", 0.1667, 0.6667, 0.4061], ["Si", 0.3333, 0.0, 0.4061], ["Si", 0.1667, 0.1667, 0.4061], ["Si", 0.3333, 0.5, 0.4061], ["Si", 0.5, 0.8333, 0.4061], ["Si", 0.5, 0.3333, 0.4061], ["Si", 0.6667, 0.6667, 0.4061], ["Si", 0.8333, 0.0, 0.4061], ["Si", 0.6667, 0.1667, 0.4061], ["Si", 0.8333, 0.5, 0.4061], ["Si", 0.0, 0.8333, 0.4061], ["Si", 0.0, 0.3333, 0.4061], ["C", 1.0, 0.5, 0.3933], ["C", 0.1667, 0.8333, 0.3933], ["C", 0.0, 0.0, 0.3933], ["C", 0.1667, 0.3333, 0.3933], ["C", 0.3333, 0.6667, 0.3933], ["C", 0.3333, 0.1667, 0.3933], ["C", 0.5, 0.5, 0.3933], ["C", 0.6667, 0.8333, 0.3933], ["C", 0.5, 1.0, 0.3933], ["C", 0.6667, 0.3333, 0.3933], ["C", 0.8333, 0.6667, 0.3933], ["C", 0.8333, 0.1667, 0.3933], ["Si", 1.0, 0.5, 0.3546], ["Si", 0.1667, 0.8333, 0.3546], ["Si", 0.0, 0.0, 0.3546], ["Si", 0.1667, 0.3333, 0.3546], ["Si", 0.3333, 0.6667, 0.3546], ["Si", 0.3333, 0.1667, 0.3546], ["Si", 0.5, 0.5, 0.3546], ["Si", 0.6667, 0.8333, 0.3546], ["Si", 0.5, 1.0, 0.3546], ["Si", 0.6667, 0.3333, 0.3546], ["Si", 0.8333, 0.6667, 0.3546], ["Si", 0.8333, 0.1667, 0.3546], ["C", 0.1667, 0.6667, 0.3417], ["C", 0.3333, 0.0, 0.3417], ["C", 0.1667, 0.1667, 0.3417], ["C", 0.3333, 0.5, 0.3417], ["C", 0.5, 0.8333, 0.3417], ["C", 0.5, 0.3333, 0.3417], ["C", 0.6667, 0.6667, 0.3417], ["C", 0.8333, 0.0, 0.3417], ["C", 0.6667, 0.1667, 0.3417], ["C", 0.8333, 0.5, 0.3417], ["C", 0.0, 0.8333, 0.3417], ["C", 0.0, 0.3333, 0.3417], ["H", 0.1667, 0.6667, 0.3198], ["H", 0.3333, 0.0, 0.3198], ["H", 0.1667, 0.1667, 0.3198], ["H", 0.3333, 0.5, 0.3198], ["H", 0.5, 0.8333, 0.3198], ["H", 0.5, 0.3333, 0.3198], ["H", 0.6667, 0.6667, 0.3198], ["H", 0.8333, 0.0, 0.3198], ["H", 0.6667, 0.1667, 0.3198], ["H", 0.8333, 0.5, 0.3198], ["H", 0.0, 0.8333, 0.3198], ["H", 0.0, 0.3333, 0.3198], ["Si", 0.9988, 0.505, 0.9994], ["Si", 0.1655, 0.8326, 0.9997], ["Si", 0.9949, 0.9929, 0.9974], ["Si", 0.1678, 0.3326, 0.9975], ["Si", 0.3307, 0.6673, 0.9989], ["Si", 0.3353, 0.1623, 0.9989], ["Si", 0.4966, 0.497, 0.0013], ["Si", 0.6658, 0.8348, 0.9987], ["Si", 0.5029, 0.0005, 0.0005], ["Si", 0.6685, 0.3322, 0.0103], ["Si", 0.8197, 0.6566, 0.9992], ["Si", 0.8391, 0.1747, 0.9981], ["C", 0.1664, 0.6676, 0.0127], ["C", 0.3342, 0.9989, 0.0128], ["C", 0.1664, 0.1634, 0.0107], ["C", 0.3309, 0.4992, 0.0123], ["C", 0.4992, 0.8325, 0.0125], ["C", 0.499, 0.3304, 0.0136], ["C", 0.6621, 0.6667, 0.013], ["C", 0.8335, 0.0027, 0.0111], ["C", 0.6697, 0.166, 0.0137], ["C", 0.8327, 0.5003, 0.0144], ["C", 0.9938, 0.8268, 0.0115], ["C", 0.0034, 0.3376, 0.0118], ["Si", 0.1671, 0.6667, 0.0511], ["Si", 0.3326, 0.999, 0.0512], ["Si", 0.1659, 0.1653, 0.0502], ["Si", 0.3323, 0.5004, 0.051], ["Si", 0.4992, 0.8323, 0.051], ["Si", 0.4988, 0.3326, 0.0528], ["Si", 0.666, 0.6679, 0.0513], ["Si", 0.834, 0.0008, 0.0504], ["Si", 0.6675, 0.1655, 0.0527], ["Si", 0.8346, 0.5012, 0.0529], ["Si", 0.9983, 0.8322, 0.0506], ["Si", 0.0017, 0.3341, 0.0506], ["C", 0.1667, 0.5, 0.0643], ["C", 0.3333, 0.8333, 0.0643], ["C", 0.1667, 1.0, 0.0643], ["C", 0.3333, 0.3333, 0.0643], ["C", 0.5, 0.6667, 0.0643], ["C", 0.5, 0.1667, 0.0643], ["C", 0.6667, 0.5, 0.0643], ["C", 0.8333, 0.8333, 0.0643], ["C", 0.6667, 1.0, 0.0643], ["C", 0.8333, 0.3333, 0.0643], ["C", 0.0, 0.6667, 0.0643], ["C", 0.0, 0.1667, 0.0643], ["Si", 0.1667, 0.5, 0.103], ["Si", 0.3333, 0.8333, 0.103], ["Si", 0.1667, 1.0, 0.103], ["Si", 0.3333, 0.3333, 0.103], ["Si", 0.5, 0.6667, 0.103], ["Si", 0.5, 0.1667, 0.103], ["Si", 0.6667, 0.5, 0.103], ["Si", 0.8333, 0.8333, 0.103], ["Si", 0.6667, 1.0, 0.103], ["Si", 0.8333, 0.3333, 0.103], ["Si", 0.0, 0.6667, 0.103], ["Si", 0.0, 0.1667, 0.103], ["C", 0.1667, 0.6667, 0.1159], ["C", 0.3333, 0.0, 0.1159], ["C", 0.1667, 0.1667, 0.1159], ["C", 0.3333, 0.5, 0.1159], ["C", 0.5, 0.8333, 0.1159], ["C", 0.5, 0.3333, 0.1159], ["C", 0.6667, 0.6667, 0.1159], ["C", 0.8333, 0.0, 0.1159], ["C", 0.6667, 0.1667, 0.1159], ["C", 0.8333, 0.5, 0.1159], ["C", 0.0, 0.8333, 0.1159], ["C", 0.0, 0.3333, 0.1159], ["Si", 0.1667, 0.6667, 0.1545], ["Si", 0.3333, 0.0, 0.1545], ["Si", 0.1667, 0.1667, 0.1545], ["Si", 0.3333, 0.5, 0.1545], ["Si", 0.5, 0.8333, 0.1545], ["Si", 0.5, 0.3333, 0.1545], ["Si", 0.6667, 0.6667, 0.1545], ["Si", 0.8333, 0.0, 0.1545], ["Si", 0.6667, 0.1667, 0.1545], ["Si", 0.8333, 0.5, 0.1545], ["Si", 0.0, 0.8333, 0.1545], ["Si", 0.0, 0.3333, 0.1545], ["C", 1.0, 0.5, 0.1673], ["C", 0.1667, 0.8333, 0.1673], ["C", 0.0, 0.0, 0.1673], ["C", 0.1667, 0.3333, 0.1673], ["C", 0.3333, 0.6667, 0.1673], ["C", 0.3333, 0.1667, 0.1673], ["C", 0.5, 0.5, 0.1673], ["C", 0.6667, 0.8333, 0.1673], ["C", 0.5, 1.0, 0.1673], ["C", 0.6667, 0.3333, 0.1673], ["C", 0.8333, 0.6667, 0.1673], ["C", 0.8333, 0.1667, 0.1673], ["Si", 1.0, 0.5, 0.206], ["Si", 0.1667, 0.8333, 0.206], ["Si", 0.0, 0.0, 0.206], ["Si", 0.1667, 0.3333, 0.206], ["Si", 0.3333, 0.6667, 0.206], ["Si", 0.3333, 0.1667, 0.206], ["Si", 0.5, 0.5, 0.206], ["Si", 0.6667, 0.8333, 0.206], ["Si", 0.5, 1.0, 0.206], ["Si", 0.6667, 0.3333, 0.206], ["Si", 0.8333, 0.6667, 0.206], ["Si", 0.8333, 0.1667, 0.206], ["C", 0.1667, 0.6667, 0.2189], ["C", 0.3333, 0.0, 0.2189], ["C", 0.1667, 0.1667, 0.2189], ["C", 0.3333, 0.5, 0.2189], ["C", 0.5, 0.8333, 0.2189], ["C", 0.5, 0.3333, 0.2189], ["C", 0.6667, 0.6667, 0.2189], ["C", 0.8333, 0.0, 0.2189], ["C", 0.6667, 0.1667, 0.2189], ["C", 0.8333, 0.5, 0.2189], ["C", 0.0, 0.8333, 0.2189], ["C", 0.0, 0.3333, 0.2189], ["H", 0.1667, 0.6667, 0.2408], ["H", 0.3333, 0.0, 0.2408], ["H", 0.1667, 0.1667, 0.2408], ["H", 0.3333, 0.5, 0.2408], ["H", 0.5, 0.8333, 0.2408], ["H", 0.5, 0.3333, 0.2408], ["H", 0.6667, 0.6667, 0.2408], ["H", 0.8333, 0.0, 0.2408], ["H", 0.6667, 0.1667, 0.2408], ["H", 0.8333, 0.5, 0.2408], ["H", 0.0, 0.8333, 0.2408], ["H", 0.0, 0.3333, 0.2408], ["O", 0.8257, 0.6781, 0.5954], ["O", 0.1739, 0.8425, 0.9665], ["O", 0.6357, 0.8357, 0.5933], ["Sr", 0.3731, 0.4516, 0.7585], ["Sr", 0.1681, 0.1367, 0.9371], ["O", 0.8348, 0.2442, 0.7264], ["O", 0.5193, 0.938, 0.706], ["O", 0.4863, 0.4689, 0.9685], ["O", 0.3313, 0.6717, 0.9652], ["O", 0.4293, 0.1271, 0.6493], ["O", 0.6531, 0.2448, 0.8478], ["O", 0.9812, 0.5241, 0.9672], ["O", 0.3615, 0.1697, 0.9655], ["La", 0.0793, 0.7681, 0.8701], ["Sr", 0.7752, 0.043, 0.6916], ["O", 0.1705, 0.3306, 0.964], ["O", 0.1744, 0.8148, 0.5935], ["O", 0.8412, 0.9064, 0.6586], ["Sr", 0.6046, 0.8614, 0.7467], ["Sr", 0.8664, 0.6507, 0.7602], ["O", 0.3179, 0.9111, 0.8432], ["Sr", 0.9668, 0.1236, 0.626], ["Sr", 0.952, 0.7992, 0.6874], ["O", 0.8307, 0.1697, 0.5947], ["O", 0.6934, 0.9066, 0.8464], ["La", 0.5981, 0.3437, 0.9457], ["O", 0.5228, 0.1841, 0.7912], ["O", 0.0739, 0.6589, 0.667], ["La", 0.6686, 0.4088, 0.8124], ["Sr", 0.3994, 0.0797, 0.6953], ["Sr", 0.0348, 0.4035, 0.9361], ["La", 0.6832, 0.6309, 0.8747], ["La", 0.6531, 0.0666, 0.8161], ["La", 0.9309, 0.4314, 0.6918], ["O", 0.1057, 0.8334, 0.782], ["O", 0.1343, 0.2382, 0.7475], ["O", 0.1976, 0.4773, 0.7884], ["O", 0.815, 0.5316, 0.7178], ["O", 0.4499, 0.3157, 0.7173], ["O", 0.9294, 0.2354, 0.8339], ["Sr", 0.2182, 0.3925, 0.834], ["Sr", 0.042, 0.989, 0.7496], ["O", 0.6607, 0.8312, 0.9651], ["O", 0.4843, 0.9881, 0.5931], ["La", 0.4438, 0.335, 0.6276], ["O", 0.044, 0.5121, 0.5954], ["O", 0.1526, 0.585, 0.8461], ["La", 0.2159, 0.6947, 0.8018], ["Sr", 0.6451, 0.1483, 0.6248], ["La", 0.3381, 0.6969, 0.6896], ["Sr", 0.9675, 0.7396, 0.9376], ["O", 0.1736, 0.3325, 0.5958], ["O", 0.7828, 0.0464, 0.7802], ["O", 0.936, 0.213, 0.896], ["Sr", 0.8779, 0.5353, 0.6233], ["O", 0.4655, 0.8132, 0.7955], ["Sr", 0.6274, 0.7344, 0.809], ["O", 0.6639, 0.3414, 0.5969], ["O", 0.9982, 0.5782, 0.9004], ["Sr", 0.1887, 0.9806, 0.6245], ["O", 0.9882, 0.977, 0.9642], ["O", 0.8279, 0.5783, 0.8475], ["O", 0.78, 0.6148, 0.9672], ["O", 0.2127, 0.9459, 0.9041], ["O", 0.1586, 0.4511, 0.6918], ["O", 0.5291, 0.0204, 0.9678], ["Sr", 0.1593, 0.4467, 0.6365], ["O", 0.8391, 0.4248, 0.7811], ["O", 0.8135, 0.8281, 0.7282], ["O", 0.4856, 0.5709, 0.8449], ["La", 0.6807, 0.7235, 0.6275], ["O", 0.5511, 0.1574, 0.9165], ["Sr", 0.6461, 0.2938, 0.7455], ["La", 0.2184, 0.2671, 0.6992], ["O", 0.334, 0.1651, 0.5938], ["O", 0.4142, 0.665, 0.6483], ["La", 0.94, 0.0575, 0.8625], ["La", 0.8977, 0.3822, 0.8654], ["Sr", 0.4188, 0.1342, 0.8748], ["O", 0.4868, 0.805, 0.909], ["O", 0.8978, 0.8334, 0.8859], ["La", 0.9622, 0.2842, 0.7691], ["O", 0.8416, 0.1997, 0.9653], ["O", 0.1497, 0.0148, 0.7054], ["O", 0.0065, 0.9885, 0.5947], ["O", 0.6686, 0.5293, 0.6529], ["La", 0.4989, 0.6399, 0.9396], ["Sr", 0.7158, 0.0375, 0.9309], ["Sr", 0.361, 0.7517, 0.606], ["O", 0.6213, 0.5469, 0.7797], ["La", 0.3586, 0.9071, 0.9355], ["O", 0.4996, 0.5193, 0.595], ["Sr", 0.6178, 0.5607, 0.7013], ["Sr", 0.428, 0.766, 0.8618], ["O", 0.4468, 0.6274, 0.7226], ["Sr", 0.2747, 0.0471, 0.8092], ["O", 0.8596, 0.2509, 0.6585], ["O", 0.5733, 0.4827, 0.9121], ["O", 0.1848, 0.1467, 0.8447], ["O", 0.2151, 0.2572, 0.6523]]}, "definitions": "The barrier for holes is the channel's valence edge less the insulator's, and that for electrons is the insulator's conduction edge less the channel's. By our own rule, the glass's valence edge passes over one filled level for every 20 anions, which in oxides usually puts it 0.2 to 0.7 eV under the highest, and with nitrogen can put it further. Its conduction edge passes over up to as many empty levels that are spread over fewer than ten atoms.", "run_times": ["r²SCAN and HSE06 on the channel's crystal (8 atoms): 8 s on 16 vCPUs (Intel Xeon).", "melt, quench and vibrations of the glass with PET-MAD, 6 runs (99 atoms): 1,492 to 2,119 s each on 4 vCPUs (AMD EPYC).", "r²SCAN relaxation of the glass in the DFT code, 6 runs (99 atoms): 334 to 785 s each on 16 vCPUs (AMD EPYC, Intel Xeon).", "levels of the glass in the DFT code, once with HSE06 and twice with dielectric-dependent PBE0, 6 runs (99 atoms): 349 to 978 s each on 16 vCPUs (AMD EPYC, Intel Xeon).", "melt and quench of the insulator on the channel with PET-MAD, 10 runs (268 atoms): 1,048 to 1,860 s each on 16 vCPUs (AMD EPYC).", "r²SCAN relaxation of the stack in the DFT code, 10 runs (364 atoms): 319 to 863 s each on 16 vCPUs (Intel Xeon)."]}